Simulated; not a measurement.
{"formula": "SrCo3Pd4O12", "space_group": "Im-3", "property": "relaxed structure and formation energy", "method": {"name": "r²SCAN+U (U = 2.3 eV on Co)", "program": "dft", "known_error": "On oxides and halides with a U in our tests, it missed measured formation enthalpies by 0.03 eV per atom and volumes by 1% on average. Its competing phases and elements may have used any of our builds. Put on one zero, their energies agreed within 0.13 meV per atom in nine of ten, but about one magnetic run in fifty ended in another state."}, "notes": ["A learned potential took the relaxation's first steps, and DFT finished it. No distortion of lower symmetry was looked for, except any that an order of spins or orbitals brings, so the crystal may be unstable against one.", "The energies of the metals with a U, and of O₂, F₂ and Cl₂, each have a shift that is fitted to measured formation enthalpies.", "The states at the Fermi level are averaged over about 0.1 eV.", "Our list of phases has no other structure of this formula, so none was compared.", "r²SCAN+U can choose the wrong magnetic order, or give one to a crystal that really has none."], "caution": "Some of these results are doubtful; see the notes after them.", "values": {"formation_energy_eV_per_atom": -1.066, "energy_above_hull_meV_per_atom": 77, "band_gap_eV": 0.0, "states_at_fermi_level_per_eV_per_atom": 0.35, "unenhanced_sommerfeld_coefficient_mJ_per_K2_per_mol_of_atoms": 0.84, "density_g_per_cm3": 6.85, "volume_Å3_per_atom": 10.7, "magnetic_order": "antiferromagnetic", "kind_of_order_is_decided_in_this_method": true, "net_moment_μB_per_formula_unit": 0.0, "dimensions_of_bonding": 3, "is_polar": false, "nearest_neighbours_Å": {"Co–O": 1.89, "Pd–O": 2.04, "Sr–O": 2.72}, "neighbours": {"Sr": "12 O at 2.72 Å [SrO₁₂ icosahedron]", "Co": "4 O at 1.89 Å [CoO₄ square, angles 87 to 93°]", "Pd": "6 O at 2.04 Å [PdO₆ octahedron]", "O": "1 Co at 1.89 Å, 2 Pd at 2.04 Å and 1 Sr at 2.72 Å"}, "shortest_distances_of_other_pairs_Å": {"Sr–Pd": 3.26, "Co–Pd": 3.26, "Sr–Co": 3.77, "Co–Co": 3.77, "Pd–Pd": 3.77}, "lowest_mixture_of_other_formulas": [{"formula": "CoPd3O6", "space_group": "Cmmm", "share_of_atoms": 0.375, "formation_energy_eV_per_atom": -0.795, "structure_is_by_analogy": true}, {"formula": "Sr2Pd3O8", "space_group": "C2/m", "share_of_atoms": 0.325, "formation_energy_eV_per_atom": -1.48, "structure_is_from": "Alexandria"}, {"formula": "Co3O4", "space_group": "Fd-3m", "share_of_atoms": 0.263, "formation_energy_eV_per_atom": -1.309, "structure_is_from": "the Materials Project"}, {"formula": "PdO2", "space_group": "Pnnm", "share_of_atoms": 0.037, "formation_energy_eV_per_atom": -0.547, "structure_is_by_analogy": true}], "energy_above_that_mixture_meV_per_atom": 77}, "structure": {"cell": {"a": 7.535}, "sites": [["Sr", "2a", 0, 0, 0], ["Co", "6b", 0, 0.5, 0.5], ["Pd", "8c", 0.25, 0.25, 0.25], ["O", "24g", 0, 0.1725, 0.3174]], "relaxed_in": "r²SCAN+U (U = 2.3 eV on Co)", "before_relaxation": {"source": "a calculated one from the Open Quantum Materials Database", "space_group": "Im-3", "cell": {"a": 7.558}, "sites": [["Sr", "2a", 0, 0, 0], ["Co", "6b", 0, 0.5, 0.5], ["Pd", "8c", 0.25, 0.25, 0.25], ["O", "24g", 0, 0.1707, 0.3185]]}}, "notes_on_the_results": {"notes": ["The hull is built from a list of measured and predicted phases of these elements, in the same method. Most of those were relaxed by a learned potential and then loosely by DFT, which in a few left the potential's cell as it was. Where a further search of such a phase's structure and magnetic order ended lower and lowers the hull, that result counts.", "Through its 12 O, Sr shares faces with 8 Pd, and edges with 6 Co. Through its 4 O, Co shares edges with 2 Sr, and corners with 8 Pd. Through its 6 O, Pd shares faces with 2 Sr, and corners with 6 Co and 6 Pd (Pd–O–Pd 135°).", "The formation energy is relative to fcc Sr (ferromagnetic in r²SCAN, unlike the real metal; the moments lower that metal by about 8 meV per Sr atom), Co's fitted energy, fcc Pd (ferromagnetic in r²SCAN, unlike the real metal; the moments lower that metal by about 10 meV per Pd atom) and O₂'s fitted energy.", "Occupations of the d shells' natural orbitals, out of 1 for each spin, with U = 2.3 eV on Co: Co, majority 1.00, 0.99 × 2, 0.98, 0.77 and minority 0.97 × 2, 0.32, 0.13, 0.06.", "The electrons with a U may settle in several states, and this is the lowest that a search found in this cell.", "The crystal comes out as a metal with its U, which suits insulators: a U favours moments, and an order of charges or orbitals that would open a gap can be missed."]}, "run_times": {"relaxation_and_ground_state": ["The learned potential PET-OMat, first guess at the structure, which DFT may not use (20 atoms): 11 s on 4 vCPUs (AMD EPYC).", "r²SCAN+U single point, 9 runs: from 7 s (20 atoms, 5×5×5 k-mesh, light settings) to 35 s (40 atoms, 3×3×3 k-mesh, spin-polarised, light settings) on 4 vCPUs, summing to 2.3 min.", "r²SCAN+U single point, 13 runs (spin-polarised): from 7 s (20 atoms, 5×5×5 k-mesh, light settings) to 54 s (40 atoms, 256 k-points) on 16 vCPUs, summing to 3.8 min.", "r²SCAN+U search for the lowest filling of the orbitals, 2 runs (spin-polarised, light settings): 35 s (40 atoms, 2×2×2 k-mesh) and 2.1 min (20 atoms, 3×3×3 k-mesh) on 4 vCPUs (Intel Xeon).", "r²SCAN+U relaxation (20 atoms, 6×6×6 k-mesh, spin-polarised, 6 steps): 18 s on 16 vCPUs (AMD EPYC).", "r²SCAN+U single point with band energies (40 atoms, 256 k-points, bands at 48 k-points, spin-polarised): 47 s on 16 vCPUs (AMD EPYC).", "Together these used 99 vCPU-minutes."]}}